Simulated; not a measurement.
{"material": "amorphous Hf₄₂Zr₃₀Ti₂₈ oxide", "family": "amorphous high-κ oxides", "design": {"base": "Hf", "second": "Zr", "second_percent": 30, "third": "Ti", "third_percent": 28, "fourth": null, "fourth_percent": 0, "nitrogen": 0}, "nominal_atomic_percent": {"Hf": 14.0, "O": 66.67, "Ti": 9.33, "Zr": 10.0}, "method": "One cell of this glass, which learned potentials quenched from the melt and DFT then relaxed. One cell's values scatter about the glass's. Springs kept the hot anions from pairing. So fast a quench leaves more disorder than a real glass has, and the composition may really crystallise or unmix. VASP then calculated the cells in r²SCAN+rVV10 at one k-point, without spin. A cell counts as relaxed if no force is over 0.15 eV/Å. A learned potential proposes how the ions follow a strain or a field, and directions in which it slides are pinned. That can leave one cell's modulus a fifth too high. The moduli are Voigt's averages, an upper bound. Neighbours are counted within 1.32 times the cation's usual distance to its three nearest anions, and their means are over the cations. The mean bond length averages each kind of bond's median. The formation energy is from the elements' crystals and molecules, whose runs had their own cutoff and k-meshes, with no correction. The electrons' responses are plain r²SCAN's. The spectrum is of independent electrons on a finer mesh, with the empty bands raised by HSE06's shift. Tauc's line is fitted where α is 30,000 to 200,000 per cm, and no gap is given where it ends well below the cells' lowest transitions. The index is at 633 nm, from ε∞ in a finite field, with that spectrum's dispersion.", "check_against_measurements": {"summary": "Against measurements on dense films and bulk glasses of oxides and oxynitrides, this method's mean error, and its root-mean-square error in a change, were: density 1% low and 5% (45 cases); Young's modulus 18% low and 21% (29 cases); index 1% high and 3% (34 cases); dielectric constant κ 3% low and 37% (76 cases); Tauc gap 13% low and 23% (31 cases, and 1 with no value). Over amorphous materials of all sorts, they were 1% high and 2% for 50 bond lengths, and 1% high and 13% for 53 coordination numbers. No formation energy or thermal conductivity was compared.", "properties": {"density": {"bar": "met", "least_change_taken_as_resolved": "12%"}, "Young's modulus": {"bar": "missed, with an error in a change of 21% (23% among films), against a bar of 11% and 64% for predicting no change", "least_change_taken_as_resolved": "26%"}, "refractive index": {"bar": "missed, with an error in a change of 4.1% among films, against a bar of 3.5% and 19% for predicting no change", "least_change_taken_as_resolved": "7%"}, "dielectric constant κ": {"bar": "missed, with an error in a change of 37% (45% among films), against a bar of 15% and 90% for predicting no change", "least_change_taken_as_resolved": "57%"}, "Tauc gap": {"bar": "missed, with an error in a change of 23%, against a bar of 9% and 39% for predicting no change", "least_change_taken_as_resolved": "26%"}, "mean bond length": {"bar": "missed, with an error in a change of 2.7% among films, against a bar of 2% and 22% for predicting no change", "least_change_taken_as_resolved": "4%"}, "mean coordination number": {"bar": "missed, with an error in a change of 13% (15% among films), against a bar of 10% and 69% for predicting no change", "least_change_taken_as_resolved": "17%"}}}, "known_limit": "In the comparison with measurements, five of nine films with much La or Zr had a calculated κ of 1.6 to 1.8 times the measured one, though two of LaLuO₃ had a third too little. So a rise in κ that comes from adding either may not be real.", "atoms_in_the_cell": {"Hf": 14, "O": 68, "Ti": 10, "Zr": 10}, "density_g_per_cm3": 6.612, "youngs_modulus_gpa": 141.574, "mean_coordination": 6.206, "mean_bond_length_angstrom": 2.07, "formation_energy_ev_per_atom": -3.58, "static_dielectric_constant": 20.687, "refractive_index": 2.193, "tauc_gap_ev": 4.292, "bulk_modulus_gpa": 139.872, "shear_modulus_gpa": 53.171, "electronic_dielectric_constant": 4.619, "hse06_gap_between_levels_at_gamma_ev": 4.192, "failures": [], "structure_from_the_learned_potential": {"cubic_cell_side_angstrom": 10.777, "positions_angstrom": {"Hf": [[7.86, 10.654, 8.902], [4.917, 1.521, 9.217], [9.275, 6.067, 2.219], [4.411, 3.758, 1.186], [3.829, 4.903, 6.451], [5.769, 6.844, 0.68], [0.846, 10.221, 9.708], [7.762, 2.474, 6.685], [6.32, 8.06, 3.818], [0.354, 6.384, 5.416], [7.802, 4.989, 9.929], [8.524, 9.886, 2.154], [9.535, 3.359, 3.597], [5.667, 1.268, 3.947]], "O": [[3.407, 6.882, 5.977], [3.667, 1.131, 4.445], [9.329, 1.946, 1.891], [1.37, 7.562, 4.096], [1.824, 4.125, 0.302], [7.897, 6.262, 0.792], [2.107, 5.004, 4.881], [4.038, 3.142, 10.135], [10.515, 8.526, 9.415], [5.53, 10.101, 4.419], [4.286, 10.522, 2.209], [4.966, 5.113, 4.669], [3.127, 4.614, 2.591], [8.417, 0.414, 6.932], [1.089, 1.144, 0.307], [4.514, 8.128, 7.948], [0.122, 5.27, 7.15], [9.834, 2.571, 7.032], [0.734, 2.531, 3.437], [6.808, 1.761, 8.44], [9.508, 8.078, 2.224], [1.343, 0.392, 7.947], [5.567, 5.353, 7.261], [10.403, 10.183, 5.791], [1.621, 9.498, 0.696], [4.251, 8.18, 3.909], [9.242, 1.62, 4.582], [2.748, 4.905, 8.155], [6.337, 4.198, 0.375], [5.917, 10.359, 9.531], [0.489, 3.198, 9.19], [3.679, 0.205, 10.506], [10.087, 5.277, 4.116], [5.813, 1.617, 0.37], [3.118, 2.133, 1.967], [8.094, 4.177, 7.983], [0.431, 6.559, 1.408], [9.564, 7.493, 5.914], [2.853, 9.738, 5.803], [7.643, 6.406, 3.702], [7.71, 8.863, 7.981], [9.731, 5.647, 9.413], [1.12, 7.578, 7.13], [9.888, 0.352, 8.991], [6.559, 6.542, 9.497], [3.417, 3.035, 5.821], [7.782, 3.882, 5.038], [7.995, 9.384, 4.079], [1.668, 6.625, 9.826], [3.185, 2.251, 8.208], [1.134, 1.458, 5.76], [2.402, 9.079, 8.812], [5.422, 6.37, 2.605], [5.685, 3.104, 2.818], [8.004, 10.43, 0.233], [6.683, 8.678, 1.838], [6.184, 1.847, 5.68], [6.998, 0.662, 2.448], [1.989, 10.374, 3.134], [6.722, 7.869, 5.794], [4.253, 0.062, 7.861], [2.714, 7.271, 1.936], [4.806, 8.513, 0.014], [10.415, 10.276, 2.554], [4.099, 5.675, 0.372], [7.954, 4.156, 2.527], [8.749, 3.186, 10.497], [10.322, 4.301, 1.794]], "Ti": [[2.122, 5.98, 0.679], [4.123, 9.444, 9.256], [0.259, 6.952, 8.791], [6.66, 4.825, 3.893], [10.016, 4.115, 8.127], [2.6, 0.43, 1.368], [3.663, 9.912, 4.02], [2.4, 3.6, 9.252], [2.78, 8.291, 6.952], [10.494, 0.789, 7.119]], "Zr": [[3.322, 6.376, 3.701], [6.202, 7.17, 7.604], [7.438, 2.524, 1.281], [2.581, 3.109, 3.906], [8.523, 9.111, 6.022], [2.952, 1.073, 6.574], [0.138, 0.601, 4.16], [10.691, 2.882, 0.495], [5.773, 10.324, 0.833], [0.855, 8.418, 2.248]]}}, "structure_relaxed_by_dft": {"cubic_cell_side_angstrom": 10.772, "positions_angstrom": {"Hf": [[7.852, 10.651, 8.896], [4.911, 1.526, 9.215], [9.273, 6.066, 2.223], [4.41, 3.751, 1.19], [3.812, 4.9, 6.447], [5.783, 6.838, 0.678], [0.855, 10.237, 9.701], [7.758, 2.465, 6.679], [6.313, 8.061, 3.811], [0.353, 6.381, 5.415], [7.794, 4.974, 9.918], [8.52, 9.882, 2.15], [9.524, 3.36, 3.603], [5.657, 1.266, 3.928]], "O": [[3.377, 6.872, 5.973], [3.665, 1.116, 4.445], [9.331, 1.931, 1.901], [1.359, 7.565, 4.098], [1.829, 4.124, 0.309], [7.899, 6.24, 0.788], [2.104, 5.0, 4.881], [4.034, 3.144, 10.131], [10.512, 8.535, 9.445], [5.531, 10.089, 4.41], [4.287, 10.513, 2.207], [4.96, 5.119, 4.668], [3.13, 4.617, 2.589], [8.411, 0.413, 6.927], [1.107, 1.158, 0.292], [4.506, 8.129, 7.932], [0.138, 5.225, 7.101], [9.824, 2.567, 7.032], [0.72, 2.533, 3.443], [6.806, 1.763, 8.439], [9.506, 8.077, 2.185], [1.35, 0.414, 7.951], [5.556, 5.343, 7.26], [10.404, 10.178, 5.791], [1.619, 9.514, 0.704], [4.249, 8.172, 3.929], [9.227, 1.614, 4.594], [2.748, 4.911, 8.159], [6.332, 4.194, 0.376], [5.909, 10.364, 9.515], [0.487, 3.209, 9.187], [3.675, 0.202, 10.499], [10.082, 5.277, 4.116], [5.8, 1.618, 0.373], [3.119, 2.126, 1.973], [8.092, 4.176, 7.972], [0.439, 6.544, 1.414], [9.561, 7.493, 5.911], [2.844, 9.723, 5.807], [7.644, 6.404, 3.694], [7.708, 8.855, 7.979], [9.725, 5.652, 9.386], [1.102, 7.566, 7.147], [9.884, 0.345, 8.987], [6.548, 6.527, 9.493], [3.426, 3.034, 5.803], [7.783, 3.886, 5.042], [7.999, 9.372, 4.066], [1.675, 6.633, 9.825], [3.201, 2.267, 8.188], [1.127, 1.468, 5.765], [2.397, 9.081, 8.813], [5.421, 6.381, 2.607], [5.667, 3.098, 2.825], [7.991, 10.445, 0.224], [6.691, 8.665, 1.828], [6.191, 1.829, 5.665], [6.995, 0.657, 2.443], [1.999, 10.363, 3.136], [6.717, 7.863, 5.783], [4.242, 0.061, 7.86], [2.715, 7.282, 1.932], [4.825, 8.509, 0.003], [10.414, 10.265, 2.561], [4.105, 5.668, 0.382], [7.941, 4.141, 2.532], [8.745, 3.184, 10.497], [10.301, 4.298, 1.795]], "Ti": [[2.127, 5.98, 0.682], [4.127, 9.436, 9.251], [0.256, 6.971, 8.807], [6.655, 4.827, 3.899], [10.018, 4.118, 8.114], [2.613, 0.41, 1.374], [3.662, 9.903, 4.034], [2.403, 3.595, 9.246], [2.769, 8.282, 6.961], [10.494, 0.796, 7.113]], "Zr": [[3.313, 6.382, 3.7], [6.202, 7.161, 7.597], [7.44, 2.518, 1.267], [2.574, 3.113, 3.9], [8.513, 9.113, 6.018], [2.951, 1.073, 6.569], [0.132, 0.601, 4.157], [10.7, 2.878, 0.502], [5.777, 10.315, 0.823], [0.854, 8.416, 2.254]]}}, "run_times": ["melt and quench on the learned potential PET-MAD-S 1.6 (with VASP's single points, to correct its pressure), 6 runs (99 to 102 atoms): 7,162 to 9,526 s each on 4 vCPUs (AMD EPYC).", "r²SCAN+rVV10 relaxation in VASP, 6 runs (99 to 102 atoms): 422 to 8,548 s each on 16 vCPUs (AMD EPYC, Intel Xeon).", "r²SCAN response to a field in VASP, 4 runs (99 to 102 atoms): 1,162 to 2,145 s each on 16 vCPUs (AMD EPYC, Intel Xeon).", "r²SCAN+rVV10 force constants in VASP, 4 runs (99 to 102 atoms): 723 to 1,431 s each on 16 vCPUs (AMD EPYC, Intel Xeon).", "r²SCAN+rVV10 elastic constants in VASP, 5 runs (99 to 102 atoms): 1,148 to 2,291 s each on 16 vCPUs (AMD EPYC, Intel Xeon).", "HSE06 levels in VASP, 4 runs (99 to 102 atoms): 243 to 304 s each on 16 vCPUs (AMD EPYC, Intel Xeon).", "r²SCAN optical spectrum in VASP, 4 runs (99 to 102 atoms): 908 to 1,169 s each on 16 vCPUs (AMD EPYC).", "r²SCAN+rVV10 elastic constants in VASP, with no result: 1,570 s on 16 vCPUs (AMD EPYC)."]}